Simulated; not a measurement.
{"formula": "HfO2", "space_group": "Pca2_1", "property": "a dopant's or impurity's charge states, levels and formation energy", "of": {"defect": "La on Hf's site"}, "series": ["Guests on Hf's site in HfO2 (Pca2_1)", "La on Hf's site in different crystals"], "results": {"r²SCAN": {"method": {"name": "r²SCAN supercell at one k-point, searched from several starting structures in PBEsol, with more supplied afterwards, corrected for its size, and set against HSE06's band edges, with the energies of the states that are stable or nearly so from a larger supercell of 192 atoms", "program": "VASP 6.6.1 for the supercells and the alignment of the band edges, and our DFT code for the host's permittivities, gap in HSE06 and competing phases, with our own scripts for the search, the relaxations and the size correction", "known_error": "As it's run here, 23 levels of single acceptors were 0.20 eV from measured ones on average, or 48% of their mean depth, and mostly too deep. It gave no value for 1 more, which may be the harder ones. The tests of the method as it's run here weren't blind: the calculation, and our rules for which values count, were refined after results on those cases had been seen, though nothing was fitted to them. With earlier builds and no larger supercell, a blind test missed our pass mark on 15 acceptors, whose depths were 0.20 eV from measured ones on average (75% of the mean depth), and mostly too large. Localised holes have come out as much as 0.8 eV too deep, which for Zn in Ga₂O₃ was 108% of the measured depth. Formation energies were checked only for 8 interstitial 3d metals in Si, and were 0.43 eV (16%) from measured ones on average, and mostly too low.", "formation_energies": "They are VASP's, all raised by 0.04 eV, which is our DFT code's difference from it on single points at a charge of −1, each with its own elements. That is because VASP's PAW files here are lighter."}, "values": {"host_band_gap_in_HSE06_eV": 6.08, "stable_charges": [1, 0, -1], "transition_levels": [{"charges": "+1/0", "rests_on": "the carrier's orbital in the distorted cell without it, which avoids self-interaction", "above_valence_band_eV": 0.72, "below_conduction_band_eV": 5.37}, {"charges": "0/-1", "rests_on": "the carrier's orbital in the distorted cell without it, which avoids self-interaction", "above_valence_band_eV": 0.81, "below_conduction_band_eV": 5.27, "kind": "hole localised at the defect"}], "formation_energy_with_fermi_level_at_valence_band_top_eV": {"+1": 2.31, "0": 3.03, "-1": 3.84}, "formation_energy_with_fermi_level_in_mid_gap_eV": 0.8, "growth_for_these_energies": {"favours_the_defect": "most", "chemical_potentials_from_elements_at_0_K_eV": {"La": -8.14, "Hf": -9.15}, "in_equilibrium_with": ["O₂ gas at 1000 K and 1 bar", "solid La₂Hf₂O₇ from the Materials Project"]}, "unpaired_electrons": {"+1": 0, "0": 1, "-1": 0}, "capture_of_a_carrier": {"charge_before": 0, "captures": "electron", "zero_phonon_line_eV": 5.27, "relaxation_energy_eV": 1.21, "mean_phonon_energy_meV": 53, "huang_rhys_factor": 22.8, "classical_barrier_to_nonradiative_capture_eV": 3.39, "emission_peak_if_radiative_eV": 4.06, "emission_width_at_300_K_eV": 0.68}, "further_charges_may_be_stable": true}, "bader_charges": {"method": "Bader's partition of r²SCAN's density in our DFT code, on VASP's structures and spins, in units of e. They are usually much smaller than formal charges.", "by_the_cell's_charge": {"+1": {"guest": 2.16, "atom_that_it_replaces": 2.74, "nearest_neighbours": [{"element": "O", "count": 7, "mean_charge": -1.27, "in_the_perfect_crystal": -1.37}]}, "−1": {"guest": 2.14, "atom_that_it_replaces": 2.74, "nearest_neighbours": [{"element": "O", "count": 7, "mean_charge": -1.36, "in_the_perfect_crystal": -1.37}]}}}, "second_code": {"method": "Our DFT code repeated the stable states in r²SCAN as single points on VASP's structures and spins, with its own PAW files and its own energies of the elements. It then searched each for a lower electronic state, with the spin free and the atoms held. The structures, the band edges, any change in a larger supercell and any hydrogen-like estimate are taken from the first calculation, so those aren't checked. For a localised carrier only the closed shell at its structure was repeated, since its energy is taken from that.", "levels_above_valence_band": {"(+1/0)": {"VASP_eV": 0.72, "dft_eV": 0.79, "difference_as_percent_of_the_gap": 1.1}, "(0/−1)": {"VASP_eV": 0.81, "dft_eV": 0.81, "difference_as_percent_of_the_gap": -0.1}}, "formation_energy_from_the_elements_in_mid_gap": {"VASP_eV": 1.76, "dft_eV": 1.81, "difference_as_percent": 2.4}, "search_by_charge": {"+1": "It found no state more than 0.05 eV lower.", "−1": "It found no state more than 0.05 eV lower."}}}, "HSE06": {"method": {"name": "HSE06 supercell at one k-point, with the atoms relaxed from where r²SCAN left them after a search in PBEsol, and from the structures that were supplied afterwards, and corrected for its size, with r²SCAN's changes of energy in a larger supercell of 192 atoms", "program": "Our DFT code, after the semilocal runs in VASP 6.6.1, with our own scripts for the search, the relaxations and the size correction", "known_error": "As it's run here, 22 levels of single acceptors were 0.12 eV from measured ones on average, or 29% of their mean depth. It gave no value for 2 more, which may be the harder ones. The tests of the method as it's run here weren't blind: the calculation, and our rules for which values count, were refined after results on those cases had been seen, though nothing was fitted to them. It usually binds a localised hole less deeply than the study in r²SCAN does."}, "values": {"host_band_gap_eV": 6.09, "stable_charges": [1, -1], "further_charges_may_be_stable": true, "transition_levels": [{"charges": "+1/-1", "above_valence_band_eV": 0.89, "below_conduction_band_eV": 5.2}]}}, "DD-RSH-CAM": {"method": {"name": "DD-RSH-CAM supercell at one k-point, with the atoms relaxed from where r²SCAN left them after a search in PBEsol, and from the structures that were supplied afterwards, and corrected for its size, with r²SCAN's changes of energy in a larger supercell of 192 atoms", "program": "Our DFT code, after the semilocal runs in VASP 6.6.1, with our own scripts for the search, the relaxations and the size correction", "known_error": "As it's run here, 20 levels of single acceptors were 0.53 eV from measured ones on average, or 122% of their mean depth, and mostly too deep. We count that as a miss. It gave no value for 4 more, which may be the harder ones. The tests of the method as it's run here weren't blind: the calculation, and our rules for which values count, were refined after results on those cases had been seen, though nothing was fitted to them. Localised holes have come out over 1 eV too deep, which for Li in MgO is over 150% of the measured depth."}, "values": {"host_band_gap_eV": 7.12, "stable_charges": [1, -1], "further_charges_may_be_stable": true, "transition_levels": [{"charges": "+1/-1", "above_valence_band_eV": 1.59, "below_conduction_band_eV": 5.53}]}}}, "agreement": "The functionals r²SCAN, HSE06 and DD-RSH-CAM agree that this defect can turn positive (a donor level) or negative (an acceptor level), but not on its charges: in r²SCAN it is stable at a charge of +1, 0 and −1; in HSE06 and DD-RSH-CAM at +1 and −1. A level counts here however deep it is, and needn't dope the crystal. Further charges may be stable in each. The one level that can be compared is (+1/−1): HSE06 and DD-RSH-CAM put it 15% and 22% of the way up their gaps, and differ by 7% of the gap. These results aren't independent: they share the structures that were supplied, the hybrids otherwise start from r²SCAN's structures and spins, or from each other's, and try no other charge, and r²SCAN takes HSE06's band edges.", "formation_energy_from_the_elements_in_mid_gap": {"about": "The guest comes from its element at 0 K, and any atom that it replaces returns to its own, so no compound limits their chemical potentials. The Fermi level is in the middle of HSE06's gap, and each method has its own lowest charge there. The elements have r²SCAN's structures and magnetic orders in each method, but for weak moments and moves worth under 0.05 eV, and any change that r²SCAN found in a larger supercell is added in each, unless the notes on HSE06 say otherwise. Unless it's noted otherwise, the r²SCAN and rev-vdW-DF2 values are VASP's, shifted by our DFT code's difference from it on single points in r²SCAN. The HSE06 value comes from the same code and supercells as its levels, with no dispersion forces. The rev-vdW-DF2 value comes from single points in VASP on r²SCAN's structures and spins, at each charge within 0.5 eV of the lowest in r²SCAN. HSE06's and rev-vdW-DF2's formation energies haven't been checked against measurements. HSE06's value rests on elemental Hf and La, and a hybrid is poorly suited to a metal with partly filled d bands.", "r²SCAN": {"program": "VASP, shifted towards our DFT code", "charge": -1, "energy_eV": 1.81}, "HSE06": {"program": "our DFT code", "charge": -1, "energy_eV": 1.82, "by_charge_with_fermi_level_at_valence_band_top_eV": {"+1": 3.08, "−1": 4.87}}, "rev-vdW-DF2": {"program": "VASP, shifted towards our DFT code", "charge": -1, "energy_eV": 1.68}, "agreement": {"on_the_sign": "they agree", "spread_eV": 0.14, "spread_as_percent_of_the_mean_size": 8}}, "explaining_quantities": {"about": "These are for the first supercell, and the charges that came out stable, except those whose energy is only an estimate. Each functional relaxes from the last one's structure, and stops once it's predicted to gain under 8 meV more (16 in r²SCAN, after its first step), so distances may be a few hundredths of an Å off its own minimum, or still the last one's. One k-point can split bonds that should be equal, by as much as 6% for a soft centre in a narrow gap, and so a splitting of that size doesn't show a real distortion. A guest's move off its site may be false too. Orbitals are Kohn–Sham ones at the supercell's one k-point, which misses the band edges, and count from that functional's own valence-band top with no correction for the cell's charge, so they aren't transition levels. The nearest atoms needn't all be bonded.", "host_band_edges_on_r²SCAN's_structure_with_the_mean_potentials_aligned": {"r²SCAN": {"valence_band_top_eV": 0.0, "conduction_band_bottom_eV": 4.9}, "HSE06": {"valence_band_top_eV": -0.73, "conduction_band_bottom_eV": 5.36}}, "host_static_permittivity_in_r²SCAN_principal_values": [19.2, 22.0, 23.7], "r²SCAN": {"moments_and_shares": "within VASP's atomic spheres", "nearest_atoms_of_the_replaced_atom_Å": {"O": [2.03, 2.11, 2.13, 2.13, 2.14, 2.23, 2.26]}, "by_charge": {"+1": {"nearest_atoms_Å": {"O": [2.31, 2.33, 2.36, 2.44, 2.46, 2.47, 2.63, 2.83]}, "guest_off_its_site_Å": 0.26, "largest_move_of_a_host_atom_Å": 0.87, "the_cell's_moment_μB": 0, "highest_filled_orbital": {"eV": -0.09, "percent_on_the_guest": 0}, "lowest_empty_orbital": {"eV": 3.42, "percent_on_the_guest": 8}}, "0": {"nearest_atoms_Å": {"O": [2.21, 2.31, 2.38, 2.42, 2.42, 2.45, 2.45]}, "guest_off_its_site_Å": 0.13, "largest_move_of_a_host_atom_Å": 0.37, "percent_of_the_trapped_carrier_on_the_guest": 1}, "-1": {"nearest_atoms_Å": {"O": [2.22, 2.31, 2.39, 2.4, 2.43, 2.44, 2.46]}, "guest_off_its_site_Å": 0.14, "largest_move_of_a_host_atom_Å": 0.31, "the_cell's_moment_μB": 0, "highest_filled_orbital": {"eV": 0.0, "percent_on_the_guest": 3}, "lowest_empty_orbital": {"eV": 4.99, "percent_on_the_guest": 2}}}}, "HSE06": {"moments_and_shares": "Hirshfeld's and Voronoi's, in our DFT code", "nearest_atoms_of_the_replaced_atom_Å": {"O": [2.03, 2.11, 2.13, 2.13, 2.14, 2.23, 2.25]}, "by_charge": {"+2": {"is_settled": false, "nearest_atoms_Å": {"O": [2.27, 2.29, 2.31, 2.35, 2.4, 2.43, 2.77]}, "guest_off_its_site_Å": 0.18, "largest_move_of_a_host_atom_Å": 1.08, "the_cell's_moment_μB": 1, "moment_on_the_guest_μB": 0.05, "highest_filled_orbital": {"eV": -0.08, "percent_on_the_guest": 1}, "lowest_empty_orbital": {"eV": 2.1, "percent_on_the_guest": 6}}, "+1": {"nearest_atoms_Å": {"O": [2.3, 2.32, 2.35, 2.42, 2.44, 2.46, 2.64, 2.82]}, "guest_off_its_site_Å": 0.25, "largest_move_of_a_host_atom_Å": 0.87, "the_cell's_moment_μB": 0, "highest_filled_orbital": {"eV": -0.08, "percent_on_the_guest": 0}, "lowest_empty_orbital": {"eV": 5.3, "percent_on_the_guest": 6}}, "-1": {"nearest_atoms_Å": {"O": [2.21, 2.29, 2.37, 2.38, 2.41, 2.42, 2.45]}, "guest_off_its_site_Å": 0.13, "largest_move_of_a_host_atom_Å": 0.3, "the_cell's_moment_μB": 0, "highest_filled_orbital": {"eV": 0.01, "percent_on_the_guest": 3}, "lowest_empty_orbital": {"eV": 6.18, "percent_on_the_guest": 1}}}}, "DD-RSH-CAM": {"moments_and_shares": "Hirshfeld's and Voronoi's, in our DFT code", "nearest_atoms_of_the_replaced_atom_Å": {"O": [2.03, 2.11, 2.12, 2.13, 2.14, 2.23, 2.27]}, "by_charge": {"+2": {"is_settled": false, "nearest_atoms_Å": {"O": [2.27, 2.31, 2.32, 2.35, 2.39, 2.42, 2.76]}, "guest_off_its_site_Å": 0.18, "largest_move_of_a_host_atom_Å": 1.08, "the_cell's_moment_μB": 1, "moment_on_the_guest_μB": 0.05, "highest_filled_orbital": {"eV": -0.07, "percent_on_the_guest": 0}, "lowest_empty_orbital": {"eV": 3.62, "percent_on_the_guest": 6}}, "+1": {"nearest_atoms_Å": {"O": [2.3, 2.33, 2.34, 2.43, 2.44, 2.45, 2.66, 2.8]}, "guest_off_its_site_Å": 0.24, "largest_move_of_a_host_atom_Å": 0.88, "the_cell's_moment_μB": 0, "highest_filled_orbital": {"eV": -0.08, "percent_on_the_guest": 0}, "lowest_empty_orbital": {"eV": 6.58, "percent_on_the_guest": 6}}, "-1": {"nearest_atoms_Å": {"O": [2.21, 2.29, 2.37, 2.38, 2.41, 2.43, 2.45]}, "guest_off_its_site_Å": 0.13, "largest_move_of_a_host_atom_Å": 0.3, "the_cell's_moment_μB": 0, "highest_filled_orbital": {"eV": 0.0, "percent_on_the_guest": 2}, "lowest_empty_orbital": {"eV": 7.21, "percent_on_the_guest": 1}}}}}, "structure": {"host": {"relaxed_in": "r²SCAN", "relaxed_by": "our DFT code", "cell": {"a": 5.246, "b": 5.03, "c": 5.059}, "sites": [["Hf", "4a", 0.0325, 0.2329, 0], ["O", "4a", 0.1329, 0.4299, 0.3604], ["O", "4a", 0.2322, 0.9611, 0.75]], "starting_structure": "a calculated one from the Materials Project"}, "defect_in_r²SCAN": {"supercell_vectors_Å": [[10.492, 0.0, 0.0], [5.246, -10.06, 0.0], [5.246, 0.0, -10.118]], "the_16_nearest_atoms_from_the_guest_by_charge_Å": {"+1": [["O", -1.36, -1.3, 1.33], ["O", 1.98, 0.89, -0.83], ["O", 0.8, 0.89, 2.03], ["O", -1.55, -1.3, -1.36], ["O", 1.4, -1.55, 1.29], ["O", 1.26, -1.65, -1.33], ["O", -1.06, 2.27, -0.81], ["O", -1.78, 1.33, 1.75], ["O", 0.68, 0.77, -3.23], ["O", -3.28, 0.68, -0.78], ["Hf", 2.43, -0.21, 2.56], ["Hf", 2.45, -0.24, -2.54], ["Hf", -0.21, -2.54, -2.52], ["Hf", -0.2, -2.55, 2.53], ["Hf", -2.51, -2.58, 0.0], ["Hf", -0.19, 2.54, 2.58]], "0": [["O", -0.84, 1.86, -0.85], ["O", -1.42, -1.21, 1.36], ["O", 1.96, 1.02, -0.88], ["O", 1.26, -1.55, -1.36], ["O", -1.61, -1.2, -1.36], ["O", 0.89, 1.07, 2.01], ["O", 1.37, -1.53, 1.34], ["O", -1.85, 1.51, 1.71], ["O", 0.64, 0.93, -3.29], ["Hf", 2.4, -0.09, -2.56], ["Hf", -0.24, -2.43, -2.53], ["Hf", 2.41, -0.22, 2.59], ["O", -3.36, 0.91, -0.72], ["Hf", -2.56, -2.47, 0.0], ["Hf", -0.27, -2.48, 2.55], ["O", -0.77, -3.43, -0.72]], "-1": [["O", -0.84, 1.87, -0.86], ["O", -1.41, -1.22, 1.36], ["O", 1.99, 1.01, -0.86], ["O", 0.72, 0.95, 2.08], ["O", 1.26, -1.56, -1.38], ["O", -1.61, -1.21, -1.37], ["O", 1.4, -1.52, 1.34], ["O", -1.91, 1.53, 1.69], ["O", 0.64, 0.93, -3.28], ["Hf", 2.41, -0.1, 2.55], ["Hf", 2.4, -0.09, -2.57], ["Hf", -0.24, -2.42, -2.54], ["Hf", -0.24, -2.46, 2.54], ["O", -3.35, 0.91, -0.74], ["Hf", -2.56, -2.47, 0.0], ["O", -0.77, -3.43, -0.73]]}}}, "notes": {"on all the methods": ["Charges from +2 to −1 were calculated, in a supercell of 96 atoms whose images lie 10.5 Å apart. There, at one mean-value k-point, away from Γ, VASP relaxed 61 defect structures with PBEsol, and then, with r²SCAN, the best at each charge that the defect held. A relaxation stops, often at its first step in the second functional, once it is predicted to gain under 4 meV more in the first or 8 meV in the second (16 after its first step), and that gain is counted. One that runs out of steps may have up to 50 meV left. The size correction (after Kumagai and Oba) uses a static permittivity of 19 to 24 by axis. Of the structures in PBEsol, 16 began from random distortions, at charges of +1 and −1, and twelve of these came to no usable end. Where PBEsol left other forms near the best there, the lowest few were relaxed in r²SCAN too. Last, at +1, 16 in PBEsol began with two of the host's O atoms joined, which led to a lower state at a charge of +1. That stage, with its finds carried to nearby charges, lowered the first supercell's own state by 0.33 eV at +1. After all that, two more structures were supplied, since other runs of ours suggested a lower state or a further stable charge. At +2 and +1 there were two from a separate search of ours for the same defect, in r²SCAN and HSE06, whose moves of the atoms were copied from a wider supercell. Each was relaxed in r²SCAN in the first supercell and, if it was sound there, in the larger one, which decides. That lowered r²SCAN's own state by 0.43 eV at +1. At +2 it gave no clearly lower state that is counted in r²SCAN. This study's search in PBEsol hadn't reached +2. No such find was supplied at other charges, whose changes in the larger supercell stay as they were.", "This La has no valence electron left to give once the defect's charge is −1, so at +1 the further holes are on the host's atoms.", "Only the nearest neighbours are listed, so longer bonds may be left out.", "Every value leaves out spin–orbit coupling, which in r²SCAN narrows the host's gap by 0.05 eV (1%).", "The host was relaxed with its symmetry kept. On a coarser k-mesh that both codes took, VASP's gap with the supercell's PAW files differs from our DFT code's in HSE06 by −0.092 eV (−1.5%), and in DD-RSH-CAM by −0.169 eV (−2.4%). The conduction-band bottom is set by our DFT code's gap, so depths below it from VASP's cells would change by as much against VASP's own.", "DD-RSH-CAM's share of exact exchange comes from the electronic permittivity in r²SCAN, and wasn't made self-consistent. Fitted to the screening in the random-phase approximation on r²SCAN's bands, its inverse range is 1.53 Å⁻¹.", "The search can still miss a lower structure. In 91 settled defects of a random sample, twelve further random starting structures at each charge that they held lowered the least energy at some Fermi level by over 0.1 eV in 11, in r²SCAN's first supercell. The median of those falls was 0.4 eV (17% of the gap), and the largest 1.9 eV. Counting unstable charges too, 27 of 424 states fell by over 0.1 eV. This record's values include no such further random structures.", "At a charge of +1, the search's last stage replaced its earlier state, for a gain of under 0.5 eV. That earlier state could still be the lower in a larger supercell or a hybrid.", "To scale any error here, 0.1 eV is 1.6% of this crystal's gap in HSE06. The tests and other runs of ours that the methods' notes cite mostly used earlier builds of the programs."], "on r²SCAN": ["Aligned by the mean electrostatic potential, HSE06's valence-band top lies 0.73 eV below r²SCAN's, and its conduction-band bottom 0.46 eV above r²SCAN's, whose gap is 4.90 eV with the supercell's settings. Unless it is said below, a deep level stays put while those edges move, so its depth changes by that edge's shift.", "With r²SCAN, VASP also relaxed the states that are stable or nearly so in a larger supercell, of 192 atoms whose images lie 14.3 Å apart, and corrected them likewise. That changed their energies by +0.01 eV at +1, +0.01 eV at 0 with the hole trapped, −0.02 eV at 0 with the hole trapped in another way and −0.06 eV at −1. The results include those changes, while the structures and the relaxation that follows a capture are the first cell's. Any other charge takes the change of the nearest one that was repeated without a trapped carrier. Counting from the valence-band top, the first cell alone gave (+1/0) at 0.73 eV; (0/−1) at 0.87 eV.", "At the level (0/−1) the hole is localised on a pair of O that were 2.66 Å apart. Its energy is taken from the orbital that it empties, in the distorted cell with that orbital filled, since r²SCAN would spread it out, and moves with the valence-band top from r²SCAN to HSE06.", "At a charge of −1, it has 7 O at 2.22 to 2.46 Å, where Hf had 7 O at 2.03 to 2.24 Å. At a charge of +1, it has 7 O at 2.31 to 2.63 Å, where Hf had 7 O at 2.03 to 2.24 Å, and lies 0.3 Å off the site, and one O atom has moved 0.9 Å away from the defect's site, and two O have formed a bond of 1.48 Å. At a charge of 0 the defect has the localised hole. It is shared by two O, which close from 2.66 to 2.35 Å and hold 47% and 32% of its orbital.", "At a charge of 0 the defect can capture an electron from the conduction-band bottom, which frees 5.27 eV. The atoms then move, by 2.8 amu^½ Å in mass-weighted distance, and give 1.21 eV to phonons, so the emission peaks at 4.06 eV. Of that relaxation, 0.32 eV is the correction for the cell's size, mostly for the ions' polarisation beyond it. The motion and its forces are only those within the cell. By the forces that set off that motion, the phonons' mean energy is 53 meV, and so the Huang–Rhys factor is 23. That makes the band 0.60 eV wide at half its height in the cold, and 0.68 eV at 300 K. The two states' parabolas cross 3.4 eV up, which is the classical barrier to capture without light. Any error in HSE06's gap passes into these energies. Stiff modes rule the phonons' mean energy, so the Huang–Rhys factor is a lower bound. The electron is taken from its band's edge, though by this method it first traps itself in this crystal, by 0.36 eV, which would lower the zero-phonon line by as much. In our tests of an earlier version of this method in GaN, emission peaks were 0.15 to 0.9 eV too low, or 4 to 26% of its gap.", "Where La has a partly filled d or f shell, its levels are less sure, since r²SCAN misplaces such a shell.", "By this method a hole also traps itself in the perfect crystal, by 0.57 eV, so no more than the rest of its depth binds it to the defect.", "O₂ is taken as no richer than at 1000 K and 1 bar, and all else is at 0 K. With the Fermi level less than 2.24 eV below the conduction-band bottom its energy is below zero, so it would form until it had pushed the Fermi level back.", "The charge 0 is stable by only 0.05 eV, which is within this method's error, so it may not be stable at all. HSE06 often makes so wide a gap too narrow, by a few tenths of an eV or, in the widest, by over 2 eV, so levels may lie further from one edge or both than is given, and one just inside the true gap may be missed. The edges' error also passes into the formation energies of charged states, and of those with a shallow or localised carrier.", "The search was cut short on the side of more positive charges, so one that isn't counted may be stable near the valence band.", "The chemical potentials rest on energies at 0 K in r²SCAN, by our DFT code, of the elements, the host and any competing phases, each relaxed within its symmetry and searched for lower magnetic states in small cells. Those phases were picked from lists of known and predicted crystals by earlier calculations and learned potentials' estimates, so one may have been missed. Unmeasured cells that seem to be only the host with a little of the guest weren't counted."], "on HSE06": ["Our DFT code then relaxed the perfect cell and six of the defect's structures in HSE06, on the same lattice. The perfect cell's atoms moved by up to 0.01 Å, which gained 0.01 eV, and the defect's structures were given the same moves beforehand. The valence-band top and the gap of 6.09 eV are HSE06's by our DFT code for the crystal's own cell, whose atoms were relaxed likewise, but on a k-mesh and with its symmetry kept. That widened the gap by 0.01 eV.", "At a charge of +2 the last holes include some on the host's atoms, up to 4.3 Å from the guest. Their level of 0.41 eV is hardly deeper, if at all, than that of a hole in the perfect crystal, which we estimate at 0.32 eV. So that charge isn't counted. Whether a charge more positive than +1 is stable isn't known.", "At each structure's end our DFT code searched for a lower electronic state, with the net spin free. The atoms were held in that search, so it can miss a state that is lower only once they have moved. For the states that count it found none more than 0.03 eV lower.", "Last, this hybrid relaxed the defect straight from each supplied structure. At +2 and +1 that gave the state that counts, whose gain on relaxing is from there.", "With r²SCAN, VASP also relaxed the states that are stable or nearly so in a larger supercell, of 192 atoms whose images lie 14.3 Å apart, and corrected them likewise. That changed their energies by +0.01 eV at +1, −0.02 eV at 0 and −0.06 eV at −1. HSE06 wasn't run in that cell, and its energies at those charges are given the same changes. Any other charge takes the change of the nearest one that was repeated without a trapped carrier. Where its own hole is spread and not trapped, that state takes the change of the one without it. But the hybrid's state takes +0.06 eV at +2 instead, which is r²SCAN's change for another of its structures or spins.", "As the Fermi level rises through the gap, the defect's charge seems to go from +2 to +1, then −1. (+2/+1) isn't settled, and came out 0.41 eV above the valence-band top and 5.69 eV below the conduction-band bottom. (+1/−1) lies 0.89 eV above the valence-band top and 5.20 eV below the conduction-band bottom. It takes more than one electron at once (negative U), and there the charge 0 lies 0.14 eV higher.", "Counting from the valence-band top, the study from r²SCAN's energies, in HSE06's gap of 6.08 eV on r²SCAN's structure, has (+1/0) at 0.72 eV; (0/−1) at 0.82 eV. That study's energy at a charge of 0 isn't plain r²SCAN's, whose self-interaction tends to spread a carrier. The trapped hole's energy is taken from its orbital, as calculated in the same structure without that carrier.", "At a charge of −1, it has 7 O at 2.21 to 2.45 Å, where Hf had 7 O at 2.03 to 2.24 Å. At a charge of +1, it has 7 O at 2.30 to 2.64 Å, where Hf had 7 O at 2.03 to 2.24 Å, and lies 0.3 Å off the site, and one O atom has moved 0.9 Å away from the defect's site, and two O have formed a bond of 1.45 Å. At a charge of +2, with one unpaired electron and 85% of the atoms' spin on two O, it has 7 O at 2.27 to 2.77 Å, where Hf had 7 O at 2.03 to 2.24 Å (of which 1 O is now 3.14 Å away), and one O atom has moved 1.1 Å away from the defect's site, and two O have formed a bond of 1.45 Å.", "The defect's own relaxation in HSE06 gained 0.48 eV at +2, 0.40 eV at +1, 0.33 eV at 0 and 0.03 eV at −1. With self-interaction taken out, the study in r²SCAN traps a hole 0.82 eV from the valence-band top, at a charge of 0. Methods can differ by half an eV or more on such a carrier, even on one structure.", "The following capture's numbers are only for information, and aren't settled, since one of its two states isn't counted as stable. At a charge of 0 the defect can capture an electron from the conduction-band bottom, which frees 5.34 eV. The atoms then move, by 3.1 amu^½ Å in mass-weighted distance, and give 1.47 eV to phonons, so the emission peaks at 3.87 eV. Of that relaxation, 0.28 eV is the correction for the cell's size, mostly for the ions' polarisation beyond it. The motion and its forces are only those within the cell. By the forces that set off that motion, the phonons' mean energy is 71 meV, and so the Huang–Rhys factor is 21. That makes the band 0.76 eV wide at half its height in the cold, and 0.81 eV at 300 K. The two states' parabolas cross 2.5 eV up, which is the classical barrier to capture without light. Any error in HSE06's gap passes into these energies. This capture is at the level (0/−1), 0.75 eV above the valence-band top and 5.34 eV below the conduction-band bottom. That isn't among the levels above, since the state at a charge of 0 misses being stable by 0.14 eV where it comes nearest. In that state, with one unpaired electron and 85% of the atoms' spin on two O, it has 7 O at 2.29 to 2.43 Å, where Hf had 7 O at 2.03 to 2.24 Å.", "Where La has a partly filled d or f shell, its levels are less sure, since its starting structures and spins come mostly from semilocal functionals, and a hybrid too can misplace such a shell. The study stops at a charge of +2, though the defect may have more electrons to lose. So a level may be missing where the Fermi level is low.", "HSE06 often makes so wide a gap too narrow, by a few tenths of an eV or, in the widest, by over 2 eV, so levels may lie further from one edge or both than is given, and one just inside the true gap may be missed.", "The search can miss holes that are trapped on separate anions, and the hybrid was given a further start for them only where its notes say so, on one choice of atoms. So a state with several holes may lie lower than any here, by some tenths of an eV or more, which would move or add levels on the valence band's side."], "on DD-RSH-CAM": ["Our DFT code then relaxed the perfect cell and six of the defect's structures in DD-RSH-CAM, on the same lattice. The perfect cell's atoms moved by up to 0.01 Å, which gained 0.03 eV, and the defect's structures were given the same moves beforehand. The valence-band top and the gap of 7.12 eV are DD-RSH-CAM's by our DFT code for the crystal's own cell, whose atoms were relaxed likewise, but on a k-mesh and with its symmetry kept. That widened the gap by 0.03 eV. DD-RSH-CAM's share of exact exchange falls from 100% at short range to 21% at long range, which is the inverse of the crystal's electronic permittivity, and is half way between at 0.3 Å. Where a band edge is made of d levels whose shell isn't full, DD-RSH-CAM's gap can be far too wide: by 1 to 3 eV in the monoxides from MnO to NiO (Liu et al., 2020, J. Phys.: Condens. Matter 32, 015502). In our tests it is 0.7 eV too wide in TiO₂, whose shell is empty, and in LiCoO₂, whose cobalt has no moment, it is 6.5 eV where HSE06 gives 4.2.", "At a charge of +2 the last holes include some on the host's atoms, up to 4.3 Å from the guest. Their level of 1.14 eV is hardly deeper, if at all, than that of a hole in the perfect crystal, which we estimate at 1.14 eV. So that charge isn't counted. Whether a charge more positive than +1 is stable isn't known.", "At each structure's end our DFT code searched for a lower electronic state, with the net spin free. The atoms were held in that search, so it can miss a state that is lower only once they have moved. For the states that count it found none more than 0.03 eV lower.", "Last, this hybrid relaxed the defect straight from each supplied structure. At +2 and +1 that gave the state that counts, whose gain on relaxing is from there.", "With r²SCAN, VASP also relaxed the states that are stable or nearly so in a larger supercell, of 192 atoms whose images lie 14.3 Å apart, and corrected them likewise. That changed their energies by +0.01 eV at +1, −0.02 eV at 0 and −0.06 eV at −1. DD-RSH-CAM wasn't run in that cell, and its energies at those charges are given the same changes. Any other charge takes the change of the nearest one that was repeated without a trapped carrier. Where its own hole is spread and not trapped, that state takes the change of the one without it. But the hybrid's state takes +0.06 eV at +2 instead, which is r²SCAN's change for another of its structures or spins.", "As the Fermi level rises through the gap, the defect's charge seems to go from +2 to +1, then −1. (+2/+1) isn't settled, and came out 1.14 eV above the valence-band top and 5.98 eV below the conduction-band bottom. (+1/−1) lies 1.59 eV above the valence-band top and 5.53 eV below the conduction-band bottom. It takes more than one electron at once (negative U), and there the charge 0 lies 0.12 eV higher.", "Counting from the valence-band top, the study from r²SCAN's energies, in HSE06's gap of 6.1 eV, has (+1/0) at 0.72 eV; (0/−1) at 0.82 eV. That puts (+1/0) 5.36 eV and (0/−1) 5.27 eV below HSE06's conduction-band bottom. That study's energy at a charge of 0 isn't plain r²SCAN's, whose self-interaction tends to spread a carrier. The trapped hole's energy is taken from its orbital, as calculated in the same structure without that carrier.", "At a charge of −1, it has 7 O at 2.21 to 2.45 Å, where Hf had 7 O at 2.03 to 2.25 Å. At a charge of +1, it has 8 O at 2.30 to 2.80 Å, where Hf had 7 O at 2.03 to 2.25 Å, and one O atom has moved 0.9 Å away from the defect's site, and two O have formed a bond of 1.44 Å. At a charge of +2, with one unpaired electron and 87% of the atoms' spin on two O, it has 7 O at 2.27 to 2.76 Å, where Hf had 7 O at 2.03 to 2.25 Å (of which 1 O is now 3.14 Å away), and one O atom has moved 1.1 Å away from the defect's site, and two O have formed a bond of 1.44 Å.", "The defect's own relaxation in DD-RSH-CAM gained 0.50 eV at +2, 0.41 eV at +1, 0.45 eV at 0 and 0.01 eV at −1. With self-interaction taken out, the study in r²SCAN traps a hole 0.82 eV from the valence-band top, at a charge of 0. Methods can differ by half an eV or more on such a carrier, even on one structure.", "The following capture's numbers are only for information, and aren't settled, since one of its two states isn't counted as stable. At a charge of 0 the defect can capture an electron from the conduction-band bottom, which frees 5.65 eV. The atoms then move, by 3.2 amu^½ Å in mass-weighted distance, and give 1.59 eV to phonons, so the emission peaks at 4.06 eV. Of that relaxation, 0.29 eV is the correction for the cell's size, mostly for the ions' polarisation beyond it. The motion and its forces are only those within the cell. By the forces that set off that motion, the phonons' mean energy is 72 meV, and so the Huang–Rhys factor is 22. That makes the band 0.80 eV wide at half its height in the cold, and 0.85 eV at 300 K. The two states' parabolas cross 2.6 eV up, which is the classical barrier to capture without light. Any error in DD-RSH-CAM's gap passes into these energies. This capture is at the level (0/−1), 1.47 eV above the valence-band top and 5.65 eV below the conduction-band bottom. That isn't among the levels above, since the state at a charge of 0 misses being stable by 0.12 eV where it comes nearest. In that state, with one unpaired electron and 87% of the atoms' spin on two O, it has 7 O at 2.29 to 2.42 Å, where Hf had 7 O at 2.03 to 2.25 Å.", "Where La has a partly filled d or f shell, its levels are less sure, since its starting structures and spins come mostly from semilocal functionals, and a hybrid too can misplace such a shell. The study stops at a charge of +2, though the defect may have more electrons to lose. So a level may be missing where the Fermi level is low.", "The search can miss holes that are trapped on separate anions, and the hybrid was given a further start for them only where its notes say so, on one choice of atoms. So a state with several holes may lie lower than any here, by some tenths of an eV or more, which would move or add levels on the valence band's side."]}, "run_times": ["HSE06 single point, with a search for lower states, in our DFT code (96 atoms): 877 s on 8 vCPUs (AMD EPYC).", "HSE06 relaxation, with a search for lower states, in our DFT code, 2 runs (96 atoms): 593 to 1,199 s each on 8 vCPUs (AMD EPYC).", "HSE06 band edges of the host in our DFT code (12 atoms): 23 s on 16 vCPUs (AMD EPYC).", "HSE06 relaxation of the host's own cell in our DFT code (12 atoms): 108 s on 8 vCPUs (Intel Xeon).", "HSE06 band edges of the host in our DFT code (12 atoms): 85 s on 8 vCPUs (Intel Xeon).", "HSE06 relaxation, with a search for lower states, in our DFT code, 3 runs (96 atoms): 22 to 48 s each on one H200.", "DD-RSH-CAM single point, with a search for lower states, in our DFT code (96 atoms): 1,168 s on 8 vCPUs (AMD EPYC).", "DD-RSH-CAM relaxation, with a search for lower states, in our DFT code, 2 runs (96 atoms): 1,048 to 3,128 s each on 8 vCPUs (AMD EPYC, Intel Xeon).", "DD-RSH-CAM band edges of the host in our DFT code (12 atoms): 36 s on 16 vCPUs (AMD EPYC).", "DD-RSH-CAM relaxation of the host's own cell in our DFT code (12 atoms): 129 s on 8 vCPUs (AMD EPYC).", "DD-RSH-CAM band edges of the host in our DFT code (12 atoms): 186 s on 8 vCPUs (Intel Xeon).", "DD-RSH-CAM relaxation, with a search for lower states, in our DFT code, 3 runs (96 atoms): 50 to 76 s each on one H200.", "HSE06 relaxation, with a search for lower states, in our DFT code, 2 runs (96 atoms): 40 to 46 s each on one H100.", "HSE06 single point, with a search for lower states, in our DFT code (96 atoms): 11 s on one H200.", "DD-RSH-CAM relaxation, with a search for lower states, in our DFT code, 2 runs (96 atoms): 48 to 83 s each on one H100.", "DD-RSH-CAM single point, with a search for lower states, in our DFT code (96 atoms): 25 s on one H200.", "HSE06 single point of a reference in our DFT code, 2 runs (2 to 4 atoms): 61 to 67 s each on 8 vCPUs (AMD EPYC).", "r²SCAN single point, with a search for lower states, in our DFT code, 4 runs (96 atoms): 93 to 132 s each on 8 vCPUs (AMD EPYC 9755, Intel Xeon).", "r²SCAN single point of a reference in our DFT code, 2 runs (2 to 4 atoms): 5 to 7 s each on 8 vCPUs (AMD EPYC)."]}